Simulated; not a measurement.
{"formula": "C8H4BrNO3", "space_group": "Pna2_1", "property": "orbital make-up of the electronic states", "method": {"name": "r²SCAN+rVV10, with Löwdin's projections of the states", "program": "our DFT code", "known_error": "In our tests on 61 crystals, our DFT code and VASP agreed within 0.05 eV on a centre and 1 point on a share nine times in ten, but another choice of orbitals often changes a share by 10 to 60% of itself, and typically moves a centre by 0.1 eV, or by 0.3 for an early metal's d and 0.7 for a metal's p."}, "notes": ["Our DFT code projects the states on free atoms' orbitals, made orthogonal by Löwdin's method, and our own script averages over energy, so counts and shares are approximate.", "A shell's centre is the mean energy of the middle 80% of its filled states, over all its element's atoms, and its marks are the means around their 10% and 90% points. Its count includes its share of the bonds, so a formally empty shell has one too.", "Energies are from the valence-band top, and states are counted down to −12 eV. A shell may have gaps between its marks, so its centre is a mean and needn't be a level. Weight in a distant band can pull a mark far out, and the centre too.", "The shares of the highest filled and the lowest empty state are means over any states that are degenerate with them. Those within 0.3 eV can differ, since a flatter band nearby can outweigh that state.", "The rest of the states lies in shells that aren't named, such as most elements' outer s, or in no orbital, as between the atoms.", "These states are calculated without spin–orbit coupling, which would split Br 4p.", "The remaining notes are on the crystal's structure and ground state.", "In a crystal of molecules, the gap in r²SCAN+rVV10 was typically 35 to 45% narrower than by G₀W₀ in our tests."], "caution": "Some of these results are doubtful; see the notes after them.", "structure": {"cell": {"a": 24.626, "b": 5.996, "c": 5.08}, "sites": [["C", "4a", 0.0281, 0.2029, 0], ["C", "4a", 0.092, 0.8977, 0.0698], ["C", "4a", 0.0931, 0.2318, 0.3507], ["C", "4a", 0.1151, 0.0242, 0.2859], ["C", "4a", 0.115, 0.357, 0.5562], ["C", "4a", 0.1586, 0.2725, 0.6971], ["C", "4a", 0.159, 0.9392, 0.4274], ["C", "4a", 0.1802, 0.064, 0.6311], ["H", "4a", 0.0325, 0.4599, 0.259], ["H", "4a", 0.0979, 0.5175, 0.6083], ["H", "4a", 0.1757, 0.7785, 0.374], ["H", "4a", 0.1757, 0.369, 0.8576], ["O", "4a", 0.0093, 0.7264, 0.3668], ["O", "4a", 0.0502, 0.0027, 0.932], ["O", "4a", 0.1058, 0.7163, 0.9948], ["N", "4a", 0.0493, 0.3092, 0.209], ["Br", "4a", 0.2394, 0.9464, 0.8246]], "relaxed_in": "r²SCAN+rVV10", "starting_structure": "a measured one from the Crystallography Open Database"}, "values": {"filled_shells": {"C 2p": {"electrons_per_atom": 2.4, "centre_eV": -5.33, "lower_mark_eV": -9.9, "upper_mark_eV": -1.2}, "H 1s": {"electrons_per_atom": 0.6, "centre_eV": -6.37, "lower_mark_eV": -10.3, "upper_mark_eV": -3.6}, "O 2p": {"electrons_per_atom": 4.3, "centre_eV": -3.93, "lower_mark_eV": -7.5, "upper_mark_eV": -1.4}, "N 2p": {"electrons_per_atom": 3.7, "centre_eV": -6.33, "lower_mark_eV": -11.0, "upper_mark_eV": -1.1}, "Br 4p": {"electrons_per_atom": 5.0, "centre_eV": -2.2, "lower_mark_eV": -5.3, "upper_mark_eV": -0.6}}, "shares_within_0.3_eV_of_the_valence_band_top_percent": {"C 2p": 52, "Br 4p": 21, "N 2p": 15, "O 2p": 11, "the rest": 1}, "shares_within_0.3_eV_of_the_conduction_band_bottom_percent": {"C 2p": 77, "O 2p": 16, "N 2p": 1, "the rest": 5}, "shares_of_the_highest_filled_state_percent": {"C 2p": 57, "Br 4p": 21, "N 2p": 14, "O 2p": 7, "the rest": 1}, "shares_of_the_lowest_empty_state_percent": {"C 2p": 79, "O 2p": 14, "N 2p": 1, "the rest": 5}}, "ground_state": {"method": "r²SCAN+rVV10", "program": "our DFT code", "energy_above_hull_meV_per_atom": 232, "magnetic_order": "none"}, "notes_on_the_results": {"notes": ["What a shell has below the lowest energy that is counted, as in the 2s bands of N, O and F, is left out, so its count can be short. That limit may run through a band here, so the marks and centres of H 1s and N 2p may depend on it."]}, "run_times": {"this_property": ["Our DFT code, r²SCAN+rVV10 single point with density of states (68 atoms, 75 k-points, 330-point k-mesh for the density of states): 5.4 min on 16 vCPUs (Intel Xeon)."]}}